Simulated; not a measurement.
{"formula": "Gd2TeS2", "space_group": "P-3m1", "property": "Mössbauer parameters", "of": {"nucleus": "155Gd"}, "method": {"name": "r²SCAN+rVV10", "program": "dft", "known_error": "In our tests its isomer shifts missed 17 measured ones by 0.02 mm/s on average, of a range of 0.7."}, "notes": ["The parameters are for atoms at rest. Velocities are for the γ ray of 86.5 keV. The coupling is eQVzz, for the ground level's tabulated quadrupole moment Q of +1270 mb (Stone, IAEA, INDC(NDS)-0833, 2021).", "The isomer shift is against a source in SmPd₃, from the density at the nucleus by a straight line that is fitted to the measured shifts of 17 sites. Thirteen of those sites are in closely related silicides, and none is in an oxide. In our tests on three metals, Vzz was 0.4 to 1.6 times the measured one.", "Spin–orbit coupling is left out, which can move the gradients at and beside Gd and Te. In our tests it moved some heavy elements' by next to nothing, and Bi's in Bi₂Se₃ by over half.", "The gradients are those of the magnetic state, whose order, uneven filling of the orbitals or slight distortion can give a site a gradient or an asymmetry that the structure's symmetry forbids.", "The remaining notes are on the crystal's structure and ground state.", "The gap in r²SCAN+rVV10 is typically 20 to 30% too narrow, by our tests.", "With spin–orbit coupling a gap in r²SCAN+rVV10 is usually too narrow, so it needn't be nearer the real one than the gap without.", "r²SCAN+rVV10 can choose the wrong magnetic order, or give one to a crystal that really has none."], "structure": {"cell": {"a": 4.51, "c": 7.633}, "sites": [["Gd", "2d", "1/3", "2/3", 0.2673], ["Te", "1a", 0, 0, 0], ["S", "2d", "1/3", "2/3", 0.6347]], "relaxed_in": "r²SCAN+rVV10", "starting_structure": "a calculated one from the Open Quantum Materials Database"}, "values": {"sites": {"Gd": {"isomer_shift_mm_per_s": 0.55, "quadrupole_coupling_mm_per_s": 2.08, "Vzz_1e21_V_per_m2": 4.73, "asymmetry": 0.01, "Vzz_axis": "along c (towards a neighbouring S)"}}}, "ground_state": {"method": "r²SCAN+rVV10", "program": "dft", "energy_above_hull_meV_per_atom": 2, "magnetic_order": "antiferromagnetic"}, "notes_on_the_results": {"notes": ["No hyperfine field is given, since in our tests at Eu and Gd its contact part was 3 to 8 times the whole measured field."]}, "run_times": {"this_property": ["r²SCAN+rVV10 single point with electric field gradients (10 atoms, 160 k-points, spin-polarised): 26 s on 16 vCPUs (Intel Xeon)."]}}